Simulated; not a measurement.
{"formula": "SrY2Si3O10", "space_group": "P-1", "property": "Seebeck coefficient against doping and temperature", "of": {"carriers": "electrons"}, "method": {"name": "Boltzmann equation at a constant relaxation time, on r²SCAN's bands with spin–orbit coupling", "program": "The DFT code and BoltzTraP2 26.3.1", "known_error": "In our only tests with gaps over 1 eV in r²SCAN, on three oxides and TiCoSb, whose gaps reach 2.2 eV, it fell short of all 14 measured coefficients, typically by a third. Our checks add no k-points between the lines that a note describes, so a value can occasionally be off by several times what they show, above all where many bands cross near an edge, as in a supercell."}, "notes": ["Each mass is that of one parabolic band with as many electrons and the same conductivity or Seebeck coefficient. The Seebeck mass is null where no such band was found.", "The values without an axis are for grains of all orientations side by side. In so low a symmetry the axes are the conductivity's principal ones, which are found anew at each doping and temperature.", "While one sign of carrier conducts, the coefficient depends on how the relaxation time changes with energy, and not on its length. The second set of values has scattering in proportion to the density of states, which in doped crystals missed measurements by more, nearly always falling short, and sometimes had the wrong sign.", "The highest power factor is sought among the dopings of 10¹⁷ to 10²¹ per cm³ that give the coefficient the carriers' own sign, and leave the Fermi level within 0.5 eV of the gap.", "Doping only moves the Fermi level in the static crystal's bands, which is crude at 10²¹ per cm³. Phonon drag and polarons are left out, and whether the crystal can be so doped or so heated isn't calculated.", "The remaining notes are on the crystal's structure and ground state.", "The gap in r²SCAN is typically 20 to 30% too narrow, by our tests."], "structure": {"cell": {"a": 6.763, "b": 6.901, "c": 9.281, "alpha": 72.31, "beta": 86.39, "gamma": 88.05}, "sites": [["Sr", "2i", 0.0977, 0.4057, 0.3179], ["Y", "2i", 0.3406, 0.237, 0.6903], ["Y", "2i", 0.3609, 0.7458, 0.9927], ["Si", "2i", 0.1651, 0.8583, 0.3319], ["Si", "2i", 0.1726, 0.2272, 0.0412], ["Si", "2i", 0.3791, 0.755, 0.6273], ["O", "2i", 0.0303, 0.2781, 0.618], ["O", "2i", 0.0329, 0.7088, 0.0371], ["O", "2i", 0.1153, 0.0855, 0.2195], ["O", "2i", 0.2397, 0.8859, 0.4883], ["O", "2i", 0.2698, 0.5445, 0.7169], ["O", "2i", 0.3184, 0.3994, 0.0656], ["O", "2i", 0.3226, 0.1029, 0.9546], ["O", "2i", 0.3308, 0.7427, 0.2506], ["O", "2i", 0.3862, 0.8945, 0.7404], ["O", "2i", 0.4116, 0.2929, 0.4482]], "relaxed_in": "r²SCAN", "starting_structure": "a measured one from the Crystallography Open Database"}, "values": {"net_doping_per_cm3": [1e+18, 1e+19, 1e+20, 1e+21], "seebeck_coefficient_microvolt_per_K": {"300 K": [-405, -214, -69, 8], "600 K": [-495, -299, -124, -8], "900 K": [-548, -351, -166, -29]}, "seebeck_coefficient_with_scattering_by_density_of_states_microvolt_per_K": {"300 K": [-358, -171, -42, 76], "600 K": [-445, -250, -81, 60], "900 K": [-496, -299, -116, 37]}, "seebeck_coefficient_by_axis_microvolt_per_K": {"best conducting": {"300 K": [-405, -214, -69, -1], "600 K": [-495, -300, -125, -17], "900 K": [-549, -352, -168, -36]}, "second": {"300 K": [-405, -214, -70, 11], "600 K": [-496, -300, -125, -4], "900 K": [-549, -352, -166, -26]}, "third": {"300 K": [-404, -214, -69, 18], "600 K": [-494, -298, -122, 0], "900 K": [-546, -349, -162, -23]}}, "conductivity_over_relaxation_time_1e18_per_ohm_m_s": {"300 K": [0.054, 0.54, 5.0, 20], "600 K": [0.051, 0.51, 4.8, 18], "900 K": [0.045, 0.45, 4.0, 16]}, "conductivity_over_relaxation_time_by_axis_1e18_per_ohm_m_s": {"best conducting": {"300 K": [0.057, 0.57, 5.3, 24], "600 K": [0.054, 0.54, 5.0, 21], "900 K": [0.048, 0.47, 4.3, 18]}, "second": {"300 K": [0.054, 0.54, 5.0, 20], "600 K": [0.051, 0.51, 4.8, 19], "900 K": [0.045, 0.45, 4.1, 16]}, "third": {"300 K": [0.052, 0.51, 4.7, 15], "600 K": [0.049, 0.48, 4.5, 15], "900 K": [0.042, 0.42, 3.8, 14]}}, "fermi_level_above_the_conduction_band_bottom_eV": {"300 K": [-0.06, 0.01, 0.15, 0.49], "600 K": [-0.17, -0.04, 0.13, 0.44], "900 K": [-0.31, -0.13, 0.09, 0.39]}, "conductivity_mass_in_electron_masses": {"300 K": [0.52, 0.52, 0.56, 1.4], "600 K": [0.55, 0.55, 0.59, 1.5], "900 K": [0.63, 0.63, 0.7, 1.8]}, "seebeck_mass_in_electron_masses": {"300 K": [0.5, 0.5, 0.51, null], "600 K": [0.51, 0.51, 0.51, null], "900 K": [0.51, 0.51, 0.51, 0.32]}, "highest_power_factor_over_relaxation_time_1e10_W_per_m_K2_s": {"300 K": 2.9, "600 K": 7.5, "900 K": 11}, "doping_at_that_power_factor_per_cm3": {"300 K": 3e+19, "600 K": 7e+19, "900 K": 1e+20}, "seebeck_coefficient_at_that_power_factor_microvolt_per_K": {"300 K": -134, "600 K": -144, "900 K": -166}, "gap_of_these_bands_eV": 5.75}, "ground_state": {"method": "r²SCAN", "program": "dft", "energy_above_hull_meV_per_atom": 0, "magnetic_order": "none"}, "notes_on_the_results": {"notes": ["The bands have a gap of 5.75 eV, against a gap of 5.75 eV without spin–orbit coupling.", "Within 0.3 eV of their bottom, the conduction bands have minima at Γ (one valley).", "The sums count the calculated bands' states within 1.2 eV of the band edges, with BoltzTraP2's limit on the Fermi function's argument (fd._FD_XMAX) set to 60. For the second set, our script finds the mean squared velocity at each energy in bins of 0.005 meV, on up to eight randomly shifted k-meshes.", "BoltzTraP2 interpolated the bands from 658 k-points that symmetry leaves distinct, and misses further points near the edges by about 2 meV. The crystal's lattice planes lie up to 8.8 Å apart, so each k-point near a band edge was put on a line of 16 across the zone, at right angles to those planes. As a check, the sums were repeated with lines of half as many, and with a Fourier series that is smoother from one line to the next, each time with other random shifts. That changes the given tables of Seebeck coefficients and conductivities by 2% or less, with a coefficient's size taken as at least 86 μV/K and at most 500. A Seebeck mass is also null where the coefficient is under 10 μV/K in size."]}, "run_times": {"this_property": ["r²SCAN+SOC single point with band energies, 3 runs (32 atoms, 24 k-points): from 30 s (bands at 20 k-points) to 1.7 min (bands at 120 k-points) on 16 vCPUs (AMD EPYC), summing to 3.1 min.", "r²SCAN+SOC single point with band energies, 3 runs (32 atoms, 24 k-points): from 2.7 min (bands at 167 k-points) to 6.5 min (bands at 168 k-points) on 16 vCPUs (Intel Xeon), summing to 15 min.", "BoltzTraP2, band interpolation and Boltzmann transport, 3 runs (32 atoms, 23 bands): from 25 s to 27 s (both of those: 658 irreducible k-points) on 4 vCPUs (AMD EPYC), summing to 77 s.", "BoltzTraP2, band interpolation and search for valleys (32 atoms, 23 bands, 161 irreducible k-points): 3 s on 4 vCPUs (AMD EPYC).", "Together these used 4.9 vCPU-hours."]}}